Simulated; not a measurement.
{"formula": "Co3RhSb4", "space_group": "P2/m", "property": "orbital make-up of the electronic states", "method": {"name": "r²SCAN, with Löwdin's projections of the states", "program": "our DFT code", "known_error": "In our tests on 61 crystals, our DFT code and VASP agreed within 0.05 eV on a centre and 1 point on a share nine times in ten, but another choice of orbitals often changes a share by 10 to 60% of itself, and typically moves a centre by 0.1 eV, or by 0.3 for an early metal's d and 0.7 for a metal's p."}, "notes": ["Our DFT code projects the states on free atoms' orbitals, made orthogonal by Löwdin's method, and our own script averages over energy, so counts and shares are approximate.", "A shell's centre is the mean energy of the middle 80% of its filled states, over all its element's atoms, and its marks are the means around their 10% and 90% points. Its count includes its share of the bonds, so a formally empty shell has one too.", "Energies are from the Fermi level, and states are counted down to −12 eV, or −17 for Sb 5s and Sb 5p. A shell may have gaps between its marks, so its centre is a mean and needn't be a level. Weight in a distant band can pull a mark far out, and the centre too.", "Densities of states are of both spins, and are converged to about 5%, except beside narrow peaks and in dips. Those at the Fermi level are averaged over about 0.1 eV, so beside a steep edge they take in its tail.", "The rest of the states lies in shells that aren't named, such as most elements' outer s, or in no orbital, as between the atoms. Most metals' empty p shells aren't projected on, so their neighbours' counts and shares take in part of that weight.", "These states are calculated without spin–orbit coupling, which would split Sb 5p.", "The remaining notes are on the crystal's structure and ground state.", "r²SCAN puts the magnetic metals Cr, Fe and Co too low in energy beside many of their compounds, so one that has been made can seem unstable, most of all where that element is among its competing phases.", "r²SCAN can give a metal moments that are too large, or that the real one lacks, and can choose the wrong order."], "structure": {"cell": {"a": 5.279, "b": 3.905, "c": 6.76, "beta": 89.99}, "sites": [["Co", "1a", 0, 0, 0], ["Co", "1d", 0.5, 0, 0], ["Co", "1f", 0, 0.5, 0.5], ["Rh", "1h", 0.5, 0.5, 0.5], ["Sb", "2m", 0.2362, 0, 0.6709], ["Sb", "2n", 0.2456, 0.5, 0.1616]], "relaxed_in": "r²SCAN", "starting_structure": "a calculated one from the Open Quantum Materials Database"}, "values": {"filled_shells": {"Co 3d": {"electrons_per_atom": 8.0, "centre_eV": -1.72, "lower_mark_eV": -3.6, "upper_mark_eV": -0.6}, "Rh 4d": {"electrons_per_atom": 8.5, "centre_eV": -2.96, "lower_mark_eV": -5.2, "upper_mark_eV": -1.0}, "Sb 5s": {"electrons_per_atom": 1.6, "centre_eV": -9.98, "lower_mark_eV": -11.8, "upper_mark_eV": -5.6}, "Sb 5p": {"electrons_per_atom": 3.4, "centre_eV": -3.94, "lower_mark_eV": -6.9, "upper_mark_eV": -1.5}}, "states_at_the_fermi_level_per_eV_per_atom": 0.49, "mean_states_per_eV_per_atom_in_ranges_from_the_fermi_level": {"−1.5 to 0 eV": 1.27, "−0.3 to 0 eV": 0.51, "0 to 0.3 eV": 0.46, "0 to 1.5 eV": 0.51}, "shares_at_the_fermi_level_percent": {"Co 3d": 56, "Sb 5p": 27, "Rh 4d": 10, "Sb 5s": 3, "the rest": 5}, "states_at_the_fermi_level_per_eV_per_atom_of_its_element": {"Co 3d": 0.73, "Rh 4d": 0.4, "Sb 5s": 0.029, "Sb 5p": 0.26}}, "ground_state": {"method": "r²SCAN", "program": "our DFT code", "energy_above_hull_meV_per_atom": 106, "magnetic_order": "antiferromagnetic"}, "notes_on_the_results": {"notes": ["Within 1.5 eV of the Fermi level the density of states, per eV and atom and averaged over about 0.1 eV, is highest (2.26) at −0.90 eV. It stays above half of that from −1.53 to −0.63 eV, which reaches beyond those 1.5 eV. Within 1.5 eV of the Fermi level it is lowest (0.43) at +1.00 eV."]}, "run_times": {"this_property": ["Our DFT code, r²SCAN single point with density of states (16 atoms, 252 k-points, 1,300-point k-mesh for the density of states, spin-polarised): 5.1 min on 16 vCPUs (AMD EPYC)."]}}